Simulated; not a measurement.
{"formula": "C18H13BrSe", "space_group": "P-1", "property": "Bader charges", "method": {"name": "r²SCAN+rVV10, with Bader's analysis of the density", "program": "our DFT code", "known_error": "In our tests on over 100 crystals, our DFT code's and VASP's mean charges of an element differed by 0.01 e in the median, and by about 0.3 e at most, in perchlorates, where our DFT code's match a calculation with all the electrons."}, "notes": ["Sites are numbered by element in the order of the structure's list, and are given only where an element's atoms differ by 0.05 e or more.", "A Bader charge is not an oxidation state: in a salt it's usually smaller, and in an alloy it also counts how the atoms share the space.", "Our own script averages the atoms' charges, and gives any maximum of the density on a bond between two like atoms of a non-metal or metalloid to those atoms.", "The remaining notes are on the crystal's structure and ground state.", "In a crystal of molecules, the gap in r²SCAN+rVV10 was typically 35 to 45% narrower than by G₀W₀ in our tests."], "values": {"mean_charges_e": {"C": -0.05, "H": 0.05, "Se": 0.32, "Br": -0.1}, "charges_of_unlike_sites_e": {"C1": -0.03, "C2": -0.04, "C3": -0.11, "C4": 0.01, "C5": 0.03, "C6": -0.04, "C7": 0.01, "C8": -0.02, "C9": -0.01, "C10": -0.23, "C11": -0.02, "C12": -0.03, "C13": -0.04, "C14": -0.04, "C15": 0.01, "C16": -0.03, "C17": -0.24, "C18": -0.04, "H1": 0.02, "H2": 0.06, "H3": 0.08, "H4": 0.05, "H5": 0.05, "H6": 0.06, "H7": 0.08, "H8": 0.03, "H9": 0.03, "H10": 0.05, "H11": 0.06, "H12": 0.04, "H13": 0.04}, "mean_basin_volumes_Å3": {"C": 10.6, "H": 6.6, "Se": 28.7, "Br": 32.9}}, "structure": {"cell": {"a": 5.562, "b": 10.995, "c": 11.411, "alpha": 98.05, "beta": 95.16, "gamma": 98.34}, "sites": [["C", "2i", 0.0242, 0.2713, 0.0318], ["C", "2i", 0.0355, 0.1963, 0.122], ["C", "2i", 0.0698, 0.8863, 0.7045], ["C", "2i", 0.0917, 0.0311, 0.2759], ["C", "2i", 0.1023, 0.7948, 0.7786], ["C", "2i", 0.1304, 0.642, 0.961], ["C", "2i", 0.1961, 0.2371, 0.9422], ["C", "2i", 0.1995, 0.1115, 0.1007], ["C", "2i", 0.2313, 0.0298, 0.1789], ["C", "2i", 0.2456, 0.6965, 0.7692], ["C", "2i", 0.2599, 0.6262, 0.8608], ["C", "2i", 0.2699, 0.3867, 0.6104], ["C", "2i", 0.2853, 0.6491, 0.277], ["C", "2i", 0.3105, 0.2676, 0.6253], ["C", "2i", 0.3119, 0.1298, 0.988], ["C", "2i", 0.3241, 0.5297, 0.2916], ["C", "2i", 0.4526, 0.488, 0.6532], ["C", "2i", 0.4684, 0.7502, 0.3179], ["H", "2i", 0.1, 0.2071, 0.8527], ["H", "2i", 0.1091, 0.9648, 0.3368], ["H", "2i", 0.0983, 0.4003, 0.5648], ["H", "2i", 0.1536, 0.584, 0.0293], ["H", "2i", 0.1103, 0.6626, 0.2352], ["H", "2i", 0.1703, 0.1884, 0.5904], ["H", "2i", 0.1815, 0.4506, 0.2607], ["H", "2i", 0.2713, 0.0445, 0.9228], ["H", "2i", 0.3355, 0.3164, 0.936], ["H", "2i", 0.3568, 0.9635, 0.1668], ["H", "2i", 0.3734, 0.5539, 0.8545], ["H", "2i", 0.4394, 0.8437, 0.3072], ["H", "2i", 0.5109, 0.1536, 0.0056], ["Se", "2i", 0.4035, 0.6529, 0.6287], ["Br", "2i", 0.2611, 0.908, 0.5758]], "relaxed_in": "r²SCAN+rVV10", "starting_structure": "a measured one from the Crystallography Open Database"}, "ground_state": {"method": "r²SCAN+rVV10", "program": "our DFT code", "energy_above_hull_meV_per_atom": 177, "magnetic_order": "none"}, "run_times": {"this_property": ["Our DFT code, r²SCAN+rVV10 single point with Bader charges (66 atoms, 63 k-points): 50 s on 16 vCPUs (Intel Xeon)."]}}